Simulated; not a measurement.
{"formula": "BaLa3Au4", "space_group": "Pm", "property": "electric field gradients and quadrupole couplings", "method": {"name": "r²SCAN", "program": "dft", "known_error": "These runs use's own PAW data, which differ from the ground state's."}, "notes": ["The gradients are for atoms at rest. Vzz is the tensor's principal value of largest size. A coupling is the size of eQVzz/h, for the isotope's tabulated quadrupole moment Q (Stone, IAEA, INDC(NDS)-0833, 2021). A site's number counts its element's sites in the structure's order.", "Spin–orbit coupling is left out, which can move the gradients at and beside Au. In our tests it moved some heavy elements' by next to nothing, and Bi's in Bi₂Se₃ by over half."], "caution": "Some of these results are doubtful; see the notes after them.", "values": {"sites": {"Ba": {"Vzz_1e21_V_per_m2": 8.35, "asymmetry": 0.57, "isotope": "137Ba", "quadrupole_coupling_size_MHz": 47.7, "highest_NQR_line_MHz": 25.1}, "La1": {"Vzz_1e21_V_per_m2": 7.88, "asymmetry": 0.62, "isotope": "139La", "quadrupole_coupling_size_MHz": 39.3, "highest_NQR_line_MHz": 8.07}, "La2": {"Vzz_1e21_V_per_m2": 7.83, "asymmetry": 0.5, "isotope": "139La", "quadrupole_coupling_size_MHz": 39.0, "highest_NQR_line_MHz": 8.13}, "La3": {"Vzz_1e21_V_per_m2": 10.3, "asymmetry": 0.57, "isotope": "139La", "quadrupole_coupling_size_MHz": 51.2, "highest_NQR_line_MHz": 10.6}, "Au1": {"Vzz_1e21_V_per_m2": -23.3, "asymmetry": 0.05, "Vzz_axis": "along b", "isotope": "197Au", "quadrupole_coupling_size_MHz": 308, "highest_NQR_line_MHz": 154}, "Au2": {"Vzz_1e21_V_per_m2": 12.1, "asymmetry": 0.62, "Vzz_axis": "at 78° to its shortest bond (to La)", "isotope": "197Au", "quadrupole_coupling_size_MHz": 160, "highest_NQR_line_MHz": 84.7}, "Au3": {"Vzz_1e21_V_per_m2": 16.4, "asymmetry": 0.58, "Vzz_axis": "at 56° to its shortest bond (to La)", "isotope": "197Au", "quadrupole_coupling_size_MHz": 218, "highest_NQR_line_MHz": 115}, "Au4": {"Vzz_1e21_V_per_m2": 15.5, "asymmetry": 0.26, "Vzz_axis": "at 83° to its shortest bond (to Au)", "isotope": "197Au", "quadrupole_coupling_size_MHz": 206, "highest_NQR_line_MHz": 104}}}, "structure": {"cell": {"a": 6.022, "b": 4.936, "c": 7.757, "beta": 93.14}, "sites": [["Ba", "1a", 0, 0, 0], ["La", "1a", 0.2012, 0, 0.4943], ["La", "1b", 0.495, 0.5, 0.1253], ["La", "1b", 0.7025, 0.5, 0.6163], ["Au", "1a", 0.4971, 0, 0.8409], ["Au", "1a", 0.68, 0, 0.3574], ["Au", "1b", 0, 0.5, 0.2896], ["Au", "1b", 0.2116, 0.5, 0.7503]], "relaxed_in": "r²SCAN", "starting_structure": "a calculated one from the Open Quantum Materials Database"}, "ground_state": {"method": "r²SCAN", "program": "dft", "energy_above_hull_meV_per_atom": 36, "magnetic_order": "none"}, "notes_on_the_results": {"notes": ["By Löwdin's projections in the DFT code, Au1's d orbitals hold 9.62 electrons, and dxy + dx²−y² − (dxz + dyz)/2 − dz² is +0.01, with z along the axis of Vzz; Au3's d orbitals hold 9.59 electrons, and dxy + dx²−y² − (dxz + dyz)/2 − dz² is −0.02, with z along the axis of Vzz; Au4's d orbitals hold 9.60 electrons, and dxy + dx²−y² − (dxz + dyz)/2 − dz² is −0.01, with z along the axis of Vzz. These counts move charge from anions to cations, so they compare only between sites with like neighbours, and to about 0.03 electron. A positive imbalance makes Vzz more positive, but uneven p orbitals, which aren't counted, often outweigh it.", "The gradient at Au1, Au2, Au3 and Au4 is less sure than the known error says. Those of linear gold(I) were 11 to 38% too small, and those of square-planar gold(III) up to 1.9 mm/s off, most of all where the measured one is near zero.", "At Ba, La1, La2 and La3, a coarser mesh of k-points may change the gradient by up to a quarter, or by 0.04 × 10²¹ V/m² where it is small."]}, "run_times": {"this_property": ["r²SCAN single point with electric field gradients (8 atoms, 1,728 k-points): 85 s on 16 vCPUs (Intel Xeon).", "r²SCAN single point with electric field gradients on a coarser k-mesh as a check (8 atoms, 840 k-points): 4.4 min on 4 vCPUs (Intel Xeon).", "r²SCAN single point (8 atoms, 392 k-points): 31 s on 16 vCPUs (AMD EPYC).", "Together these used 48 vCPU-minutes."]}}